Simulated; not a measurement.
{"series": "Cu–O pairs in conductors", "what_changes": "the host", "about": "These values are gathered from the members' own records, and the series may have further members that aren't given here. A pair of members is compared in the methods that have both. The methods disagree on it if two put it in opposite orders, each by more than any stated margin, and it's otherwise too close to tell if one is within that margin. Signs are counted likewise. A percentage is null where the mean size is within the margin. Agreement between methods doesn't show that they're right.", "quantities": [{"quantity": "the greatest binding energy among the forms calculated, positive where the two attract, in eV", "methods_and_checks": [{"for": ["Al, with Cu (in place of Al) and O (between the sites)"], "about": "Plane-wave PAW DFT in VASP 6.6.1, at 0 K and with no zero-point energy, in one periodic supercell of the ideal crystal. The learned potential PET-MAD proposed starts, and r²SCAN relaxed them. PBEsol and RPBE are single points on those structures, scaled to each one's own volume, and might themselves prefer others. r²SCAN is corrected to a denser k-mesh, on which the other two ran self-consistently. All three share r²SCAN's correction for elastic images. Against five measured pairs of substitutional metals in Cu and Ag, r²SCAN's mean error is 0.03 eV (29%), and it missed our mark on their differences, so close members may be out of order. It binds six measured pairs with interstitial guests in Nb and Ta 8 to 80% too weakly, which met our mark for two interstitials, and missed it for an interstitial with a substitutional guest. Compounds haven't been checked. In three tests in Al and Cu, a larger cell moved r²SCAN's values by 0.001 to 0.08 eV (2 to 60%)."}, {"for": ["Ir, with Cu (in place of Ir) and O (off-centre in a vacancy of Ir)", "Mo, with Cu (in place of Mo) and O (between the sites)", "NiAl, with Cu (in place of Ni) and O (off-centre in a vacancy of Ni)", "Rh, with Cu (in place of Rh) and O (between the sites)", "Ru, with Cu (in place of Ru) and O (between the sites)", "RuAl, with Cu (in place of Ru) and O (between the sites)"], "about": "Plane-wave PAW DFT in VASP 6.6.1, at 0 K and with no zero-point energy, in one periodic supercell of the ideal crystal. The learned potential PET-MAD proposed starts, and r²SCAN relaxed them. PBEsol and RPBE are single points on those structures, scaled to each one's own volume, and might themselves prefer others. All three share r²SCAN's corrections for a denser k-mesh and for elastic images. Against five measured pairs of substitutional metals in Cu and Ag, r²SCAN's mean error is 0.03 eV (29%), and it missed our mark on their differences, so close members may be out of order. It binds six measured pairs with interstitial guests in Nb and Ta 8 to 80% too weakly, which met our mark for two interstitials, and missed it for an interstitial with a substitutional guest. Compounds haven't been checked. In three tests in Al and Cu, a larger cell moved r²SCAN's values by 0.001 to 0.08 eV (2 to 60%)."}, {"for": ["fcc-Co, with Cu (in place of Co) and O (between the sites)"], "about": "Plane-wave PAW DFT in VASP 6.6.1, at 0 K and with no zero-point energy, in one periodic supercell of the ideal crystal. The learned potential PET-MAD proposed starts, and r²SCAN relaxed them. PBEsol and RPBE are single points on those structures, scaled to each one's own volume, and might themselves prefer others. All three share r²SCAN's corrections for a denser k-mesh and for elastic images. Against five measured pairs of substitutional metals in Cu and Ag, r²SCAN's mean error is 0.03 eV (29%), and it missed our mark on their differences, so close members may be out of order. It binds six measured pairs with interstitial guests in Nb and Ta 8 to 80% too weakly, which met our mark for two interstitials, and missed it for an interstitial with a substitutional guest. Compounds haven't been checked. In three tests in Al and Cu, a larger cell moved r²SCAN's values by 0.001 to 0.08 eV (2 to 60%). r²SCAN overstates cobalt's moment, which may shift these energies. In this host it often binds close pairs with C or N far more strongly than the other two methods, by enough to change the sign."}], "members": [{"member": "Al, with Cu (in place of Al) and O (between the sites)", "note": "r²SCAN's are 3.33 Å apart. Its own record lists doubts.", "r²SCAN": 0.029, "PBEsol": 0.02, "RPBE": 0.012}, {"member": "Ir, with Cu (in place of Ir) and O (off-centre in a vacancy of Ir)", "note": "r²SCAN's are 1.92 Å apart. Its own record lists doubts.", "r²SCAN": 0.229, "PBEsol": 0.221, "RPBE": 0.2}, {"member": "Mo, with Cu (in place of Mo) and O (between the sites)", "note": "r²SCAN's are 1.96 Å apart. Its own record lists doubts.", "r²SCAN": 1.046, "PBEsol": 1.009, "RPBE": 0.873}, {"member": "NiAl, with Cu (in place of Ni) and O (off-centre in a vacancy of Ni)", "note": "r²SCAN's are 2.06 Å apart. Its own record lists doubts.", "r²SCAN": 0.028, "PBEsol": 0.024, "RPBE": 0.039}, {"member": "Rh, with Cu (in place of Rh) and O (between the sites)", "note": "r²SCAN's are 1.84 Å apart.", "r²SCAN": 0.344, "PBEsol": 0.374, "RPBE": 0.294}, {"member": "Ru, with Cu (in place of Ru) and O (between the sites)", "note": "r²SCAN's are 1.80 Å apart. Its own record lists doubts.", "r²SCAN": 0.525, "PBEsol": 0.537, "RPBE": 0.445}, {"member": "RuAl, with Cu (in place of Ru) and O (between the sites)", "note": "r²SCAN's are 2.31 Å apart. Its own record lists doubts.", "r²SCAN": 0.07, "PBEsol": 0.075, "RPBE": 0.135}, {"member": "fcc-Co, with Cu (in place of Co) and O (between the sites)", "note": "r²SCAN's are 3.05 Å apart. Its own record lists doubts.", "r²SCAN": 0.051, "PBEsol": 0.066, "RPBE": 0.072}], "agreement": {"margin": 0.02, "all methods": {"on_each_member's_sign": {"agree": 7, "disagree": 0, "too_close_to_tell": 1}, "on_each_pair's_order": {"agree": 26, "disagree": 0, "too_close_to_tell": 2}}, "PBEsol against r²SCAN": {"on_each_member's_sign": {"agree": 7, "disagree": 0, "too_close_to_tell": 1}, "on_each_pair's_order": {"agree": 26, "disagree": 0, "too_close_to_tell": 2}, "mean_difference": 0.0005, "mean_absolute_difference_as_percent_of_the_mean_size": 5.2, "mean_absolute_difference_in_changes_between_members_as_percent_of_their_mean_size": 6.2}, "RPBE against r²SCAN": {"on_each_member's_sign": {"agree": 7, "disagree": 0, "too_close_to_tell": 1}, "on_each_pair's_order": {"agree": 26, "disagree": 0, "too_close_to_tell": 2}, "mean_difference": -0.0315, "mean_absolute_difference_as_percent_of_the_mean_size": 19.2, "mean_absolute_difference_in_changes_between_members_as_percent_of_their_mean_size": 22.2}}}, {"quantity": "the binding energy of the closest form calculated (r²SCAN's lowest of any within 0.15 Å of the least distance), positive where the two attract, in eV", "methods_and_checks": [{"for": ["Al, with Cu (in place of Al) and O (between the sites)"], "about": "Plane-wave PAW DFT in VASP 6.6.1, at 0 K and with no zero-point energy, in one periodic supercell of the ideal crystal. The learned potential PET-MAD proposed starts, and r²SCAN relaxed them. PBEsol and RPBE are single points on those structures, scaled to each one's own volume, and might themselves prefer others. r²SCAN is corrected to a denser k-mesh, on which the other two ran self-consistently. All three share r²SCAN's correction for elastic images. Against five measured pairs of substitutional metals in Cu and Ag, r²SCAN's mean error is 0.03 eV (29%), and it missed our mark on their differences, so close members may be out of order. It binds six measured pairs with interstitial guests in Nb and Ta 8 to 80% too weakly, which met our mark for two interstitials, and missed it for an interstitial with a substitutional guest. Compounds haven't been checked. In three tests in Al and Cu, a larger cell moved r²SCAN's values by 0.001 to 0.08 eV (2 to 60%)."}, {"for": ["Ir, with Cu (in place of Ir) and O (off-centre in a vacancy of Ir)", "Mo, with Cu (in place of Mo) and O (between the sites)", "NiAl, with Cu (in place of Ni) and O (off-centre in a vacancy of Ni)", "Rh, with Cu (in place of Rh) and O (between the sites)", "Ru, with Cu (in place of Ru) and O (between the sites)", "RuAl, with Cu (in place of Ru) and O (between the sites)"], "about": "Plane-wave PAW DFT in VASP 6.6.1, at 0 K and with no zero-point energy, in one periodic supercell of the ideal crystal. The learned potential PET-MAD proposed starts, and r²SCAN relaxed them. PBEsol and RPBE are single points on those structures, scaled to each one's own volume, and might themselves prefer others. All three share r²SCAN's corrections for a denser k-mesh and for elastic images. Against five measured pairs of substitutional metals in Cu and Ag, r²SCAN's mean error is 0.03 eV (29%), and it missed our mark on their differences, so close members may be out of order. It binds six measured pairs with interstitial guests in Nb and Ta 8 to 80% too weakly, which met our mark for two interstitials, and missed it for an interstitial with a substitutional guest. Compounds haven't been checked. In three tests in Al and Cu, a larger cell moved r²SCAN's values by 0.001 to 0.08 eV (2 to 60%)."}, {"for": ["fcc-Co, with Cu (in place of Co) and O (between the sites)"], "about": "Plane-wave PAW DFT in VASP 6.6.1, at 0 K and with no zero-point energy, in one periodic supercell of the ideal crystal. The learned potential PET-MAD proposed starts, and r²SCAN relaxed them. PBEsol and RPBE are single points on those structures, scaled to each one's own volume, and might themselves prefer others. All three share r²SCAN's corrections for a denser k-mesh and for elastic images. Against five measured pairs of substitutional metals in Cu and Ag, r²SCAN's mean error is 0.03 eV (29%), and it missed our mark on their differences, so close members may be out of order. It binds six measured pairs with interstitial guests in Nb and Ta 8 to 80% too weakly, which met our mark for two interstitials, and missed it for an interstitial with a substitutional guest. Compounds haven't been checked. In three tests in Al and Cu, a larger cell moved r²SCAN's values by 0.001 to 0.08 eV (2 to 60%). r²SCAN overstates cobalt's moment, which may shift these energies. In this host it often binds close pairs with C or N far more strongly than the other two methods, by enough to change the sign."}], "members": [{"member": "Al, with Cu (in place of Al) and O (between the sites)", "note": "r²SCAN's are 2.17 Å apart. Its own record lists doubts.", "r²SCAN": -0.288, "PBEsol": -0.299, "RPBE": -0.278}, {"member": "Ir, with Cu (in place of Ir) and O (off-centre in a vacancy of Ir)", "note": "r²SCAN's are 1.92 Å apart. Its own record lists doubts.", "r²SCAN": 0.229, "PBEsol": 0.221, "RPBE": 0.2}, {"member": "Mo, with Cu (in place of Mo) and O (between the sites)", "note": "r²SCAN's are 1.96 Å apart. Its own record lists doubts.", "r²SCAN": 1.046, "PBEsol": 1.009, "RPBE": 0.873}, {"member": "NiAl, with Cu (in place of Ni) and O (off-centre in a vacancy of Ni)", "note": "r²SCAN's are 2.06 Å apart. Its own record lists doubts.", "r²SCAN": 0.028, "PBEsol": 0.024, "RPBE": 0.039}, {"member": "Rh, with Cu (in place of Rh) and O (between the sites)", "note": "r²SCAN's are 1.84 Å apart.", "r²SCAN": 0.344, "PBEsol": 0.374, "RPBE": 0.294}, {"member": "Ru, with Cu (in place of Ru) and O (between the sites)", "note": "r²SCAN's are 1.80 Å apart. Its own record lists doubts.", "r²SCAN": 0.525, "PBEsol": 0.537, "RPBE": 0.445}, {"member": "RuAl, with Cu (in place of Ru) and O (between the sites)", "note": "r²SCAN's are 2.31 Å apart. Its own record lists doubts.", "r²SCAN": 0.07, "PBEsol": 0.075, "RPBE": 0.135}, {"member": "fcc-Co, with Cu (in place of Co) and O (between the sites)", "note": "r²SCAN's are 2.00 Å apart. Its own record lists doubts.", "r²SCAN": -0.016, "PBEsol": -0.158, "RPBE": -0.096}], "agreement": {"margin": 0.02, "all methods": {"on_each_member's_sign": {"agree": 7, "disagree": 0, "too_close_to_tell": 1}, "on_each_pair's_order": {"agree": 28, "disagree": 0}}, "PBEsol against r²SCAN": {"on_each_member's_sign": {"agree": 7, "disagree": 0, "too_close_to_tell": 1}, "on_each_pair's_order": {"agree": 28, "disagree": 0}, "mean_difference": -0.0194, "mean_absolute_difference_as_percent_of_the_mean_size": 9.8, "mean_absolute_difference_in_changes_between_members_as_percent_of_their_mean_size": 11.4}, "RPBE against r²SCAN": {"on_each_member's_sign": {"agree": 7, "disagree": 0, "too_close_to_tell": 1}, "on_each_pair's_order": {"agree": 28, "disagree": 0}, "mean_difference": -0.0408, "mean_absolute_difference_as_percent_of_the_mean_size": 19.6, "mean_absolute_difference_in_changes_between_members_as_percent_of_their_mean_size": 18.3}}}]}